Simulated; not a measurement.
{"material": "amorphous SiO₂/largely crystalline HfO₂ with an oxide layer of 75% Ta and 25% Gd", "family": "dipole layers between amorphous silica and largely crystalline hafnia", "design": {"dopant": "Gd", "codopant": "Ta", "share": 75}, "added_cations_1e14_per_cm2": {"Gd": 1.81, "Ta": 5.44}, "method": "Learned potentials made this structure. NEP89 quenched the two films, and PET-MAD relaxed them, and then, with every mass set to 25 u, melted the middle of the stack at 5000 K, held it at 3200 K for 4.5 ps, cooled it to 1400 K in 9 ps and then to 100 K, and relaxed it. r²SCAN in VASP at 420 eV (PAW, Γ point, dipole correction) then relaxed it for up to 12 steps, towards 0.12 eV/Å. Atoms tagged 0 stayed where the potentials put them, and those tagged 2 moved as one body. A threshold shift is the vacuum step of a blank, which is the same stack with a layer of HfO₂, less this stack's. The learned potential is poor for open 4f shells, so it melted Y in place of Gd, and only the DFT relaxation tells the two apart. There Gd is trivalent, with its 4f electrons held in the core, so their levels are left out of the gap. Our DFT code has no PAW file of Eu, Gd or Yb with 4f in the core, so VASP calculated these cells. The undoped ones are our DFT code's.", "check_against_measurements": "This method missed its check: for six elements, differences between mean shifts were 0.32 V off, where 0.25 was allowed and predicting no change gives 0.44. That supports a large change's direction, and not its size. The other quantities are unchecked. Measured with Gd alone, in other stacks: about −0.35 V from a cap of unknown dose, though +0.11 V without the gate's silicon overlayer (Caraveo-Frescas et al., Applied Physics Letters, 2012).", "limits": "There is no silicon channel, gate metal or fixed charge, and the layer was put at the interface by hand. The potentials have no explicit long-range electrostatics. PET-MAD's energies favour large dipoles more than r²SCAN's do, so it probably exaggerates differences between layers. The slab's free faces can set its gap. The melt's height is fixed by an assumed volume for each oxide, which the added thickness mostly repeats.", "note": "This is one small glass. Its step scatters from glass to glass by 0.6 to 1.2 V, depending on the layer, so only the mean of many is a prediction. A state's shares are of its weight inside VASP's PAW spheres, and another division would give other shares.", "zero_of_the_shifts": "The blank only adds HfO₂ to HfO₂, which should shift nothing, yet its vacuum step lies 0.26 ± 0.05 V from that of the stack with no layer, for an unknown cause. So the zero of these shifts is unsure by about that much, and those from the blank were mostly more negative than the measured ones. This layer's mean shift is negative from the blank and positive from the stack with no layer, so the calculation doesn't show which way it moves a threshold.", "threshold_shift_of_all_cells_V": {"mean": -0.2, "standard_error": 0.069, "cells": 125, "mean_from_the_stack_with_no_layer": 0.067}, "r2SCAN": {"vacuum_step_hafnia_less_silica_eV": -1.166, "slab_gap_eV": 3.77, "highest_filled_state_shares": {"O": 0.92, "Si": 0.0, "Hf": 0.07, "Gd": 0.0, "Ta": 0.0}, "lowest_empty_state_shares": {"O": 0.15, "Si": 0.01, "Hf": 0.23, "Gd": 0.01, "Ta": 0.6}, "threshold_shift_V": 0.712, "largest_force_left_eV_per_angstrom": 0.108, "dopants": {"Gd": {"effective_coordination_number": 5.04, "oxygen_bond_angstrom": 2.271, "share_of_its_oxygens_on_Si": 0.38, "share_of_its_oxygens_on_Hf": 0.46}, "Ta": {"effective_coordination_number": 5.02, "oxygen_bond_angstrom": 1.94, "share_of_its_oxygens_on_Si": 0.24, "share_of_its_oxygens_on_Hf": 0.66}}, "Si_O_Si_bridges": 42, "oxygens_on_one_Si": 12, "O_O_bonds": 0}, "structure_from_the_learned_potentials": {"cell_angstrom": [10.5, 10.5, 30.0], "elements": "O O Si Si Si O O O Si O O Si O O Si O Si O Si Si O O O O O Si O Si O O O O Si O Si Si O O Si O O O O Si O O O O O O Si O O Si O O O O O O Si O Si O Si Si O O O Si Si O O O O O O O Hf O O Hf O Hf O Hf Hf O Hf O Hf Hf O O Hf O O O Hf O O O O O O Hf O O Hf O O Hf O O Hf O Hf O Hf O Hf Hf Hf O Hf O Hf O O O Hf O O O O O O O O O Hf O O Hf O O O Gd O O O O O Ta O O Ta Ta Gd O O O O O O Ta O Ta O Ta", "tags": "11100011100110011011101000011110000000100010011110101111001111101011100022111121112122111221121122212221122111211111211112212211121212112211111211111111111111111111111111", "positions_angstrom": [[6.463, 0.724, 10.97], [0.461, 0.902, 10.578], [0.741, 8.073, 9.821], [5.177, 0.056, 7.007], [10.236, 8.836, 7.393], [8.065, 0.122, 8.706], [3.23, 3.79, 12.223], [8.714, 0.905, 12.356], [1.359, 5.496, 14.375], [1.141, 4.42, 7.787], [4.697, 5.555, 5.826], [3.272, 3.709, 10.659], [0.484, 4.654, 13.323], [2.021, 5.082, 5.422], [1.091, 3.98, 6.22], [0.915, 6.574, 9.195], [5.817, 8.045, 12.295], [6.965, 6.523, 6.97], [10.155, 1.529, 11.889], [6.024, 3.726, 9.418], [2.038, 2.667, 14.92], [5.476, 10.496, 8.57], [8.075, 6.792, 9.386], [4.266, 1.364, 6.608], [8.49, 2.088, 6.977], [3.159, 6.142, 5.952], [2.283, 10.496, 5.636], [6.68, 0.772, 9.376], [0.98, 5.089, 15.973], [2.149, 2.737, 10.052], [6.999, 4.571, 10.385], [9.384, 10.019, 6.597], [2.674, 8.983, 6.15], [4.204, 9.258, 6.728], [2.622, 1.268, 6.62], [8.585, 3.684, 6.634], [8.774, 4.814, 7.814], [2.877, 6.382, 7.539], [1.917, 1.176, 9.818], [6.706, 0.15, 6.401], [2.934, 7.616, 5.268], [1.292, 8.655, 6.982], [3.061, 0.352, 10.676], [8.154, 0.487, 7.128], [1.854, 2.555, 6.042], [10.421, 9.252, 13.653], [2.986, 5.085, 9.844], [6.478, 2.42, 13.702], [9.123, 5.647, 11.496], [9.471, 7.399, 7.2], [1.222, 1.287, 14.661], [7.084, 4.106, 6.043], [4.675, 8.675, 11.267], [9.612, 4.44, 12.476], [9.866, 3.102, 11.598], [6.651, 6.839, 11.626], [10.009, 3.853, 5.787], [5.543, 4.683, 8.19], [4.871, 0.431, 13.363], [0.291, 7.993, 11.386], [0.896, 8.292, 12.867], [4.975, 7.668, 13.665], [3.181, 9.279, 11.075], [2.164, 1.002, 8.18], [7.719, 5.976, 10.745], [2.068, 5.464, 8.603], [7.432, 0.21, 14.888], [6.726, 2.351, 8.943], [1.731, 6.812, 18.96], [8.352, 6.4, 7.832], [6.032, 5.204, 6.716], [10.206, 9.215, 8.974], [9.394, 3.38, 23.087], [1.889, 10.24, 22.468], [9.745, 2.083, 21.116], [5.664, 7.183, 16.505], [10.241, 0.314, 18.96], [3.752, 5.345, 16.988], [3.331, 8.641, 22.917], [7.839, 9.963, 17.434], [4.398, 2.971, 16.092], [8.498, 9.537, 19.417], [9.973, 8.724, 24.732], [5.923, 3.911, 21.828], [1.919, 1.646, 24.393], [3.1, 1.604, 22.73], [8.093, 2.683, 20.048], [4.984, 5.727, 21.894], [2.575, 3.558, 16.675], [4.148, 3.422, 22.883], [8.706, 1.461, 22.882], [1.138, 10.076, 20.615], [10.26, 8.59, 20.246], [6.83, 4.797, 23.628], [5.97, 0.019, 21.694], [2.398, 8.487, 21.015], [9.785, 7.074, 22.846], [7.232, 7.787, 24.658], [5.956, 6.661, 23.707], [2.442, 8.974, 12.571], [9.9, 10.216, 22.592], [1.524, 3.596, 22.594], [2.0, 8.692, 24.547], [6.917, 2.08, 22.066], [5.292, 1.245, 18.062], [0.646, 6.967, 24.307], [1.743, 6.856, 22.608], [1.968, 1.698, 20.683], [5.592, 3.377, 17.727], [5.617, 4.931, 14.576], [1.912, 5.071, 24.616], [3.846, 9.492, 14.447], [10.301, 5.208, 21.052], [5.021, 9.978, 15.995], [7.286, 3.814, 14.983], [4.51, 1.415, 20.986], [8.739, 5.284, 22.848], [4.95, 6.472, 19.355], [0.763, 3.521, 20.513], [2.208, 1.706, 17.509], [3.254, 5.599, 18.995], [3.043, 5.217, 22.908], [0.531, 3.429, 24.288], [7.566, 0.751, 19.899], [8.402, 8.584, 23.253], [9.915, 1.464, 24.575], [0.887, 6.919, 20.703], [3.737, 3.395, 18.7], [7.826, 4.372, 21.228], [7.399, 10.377, 23.251], [3.609, 1.329, 19.18], [9.936, 5.255, 24.628], [1.329, 4.143, 18.401], [5.416, 8.432, 22.47], [7.399, 6.868, 22.205], [5.266, 9.39, 20.167], [3.961, 6.807, 23.968], [4.327, 0.065, 23.155], [0.356, 9.054, 16.878], [7.66, 9.061, 21.162], [6.032, 7.614, 20.597], [6.189, 3.424, 19.68], [2.968, 5.173, 14.494], [0.707, 10.314, 24.181], [3.233, 7.817, 15.454], [0.1, 0.992, 15.861], [7.402, 7.779, 18.914], [9.237, 9.385, 15.35], [8.417, 4.339, 13.535], [0.646, 1.393, 13.175], [9.182, 6.06, 17.945], [4.747, 3.212, 10.233], [6.876, 9.19, 12.739], [0.924, 0.151, 17.512], [6.842, 4.882, 17.037], [6.964, 2.33, 16.531], [6.492, 0.44, 16.576], [10.08, 4.585, 17.397], [4.254, 3.027, 13.851], [2.297, 8.596, 9.911], [2.289, 0.094, 14.933], [8.269, 7.479, 15.881], [9.543, 3.38, 18.863], [2.447, 5.018, 20.806], [2.3, 10.176, 18.914], [6.828, 0.624, 12.859], [9.102, 3.82, 16.083], [4.396, 6.384, 15.325], [1.147, 7.011, 13.844], [7.35, 6.756, 17.26]]}, "structure_after_r2SCAN": {"cell_angstrom": [10.5, 10.5, 30.0], "elements": "O O Si Si Si O O O Si O O Si O O Si O Si O Si Si O O O O O Si O Si O O O O Si O Si Si O O Si O O O O Si O O O O O O Si O O Si O O O O O O Si O Si O Si Si O O O Si Si O O O O O O O Hf O O Hf O Hf O Hf Hf O Hf O Hf Hf O O Hf O O O Hf O O O O O O Hf O O Hf O O Hf O O Hf O Hf O Hf O Hf Hf Hf O Hf O Hf O O O Hf O O O O O O O O O Hf O O Hf O O O Gd O O O O O Ta O O Ta Ta Gd O O O O O O Ta O Ta O Ta", "tags": "11100011100110011011101000011110000000100010011110101111001111101011100022111121112122111221121122212221122111211111211112212211121212112211111211111111111111111111111111", "positions_angstrom": [[6.472, 0.774, 10.934], [0.467, 0.908, 10.487], [0.778, 8.093, 9.782], [5.177, 0.056, 7.007], [10.236, 8.836, 7.393], [8.065, 0.122, 8.706], [3.192, 3.868, 12.194], [8.78, 0.944, 12.296], [1.448, 5.568, 14.2], [1.141, 4.42, 7.787], [4.697, 5.555, 5.826], [3.277, 3.736, 10.641], [0.61, 4.747, 13.103], [2.021, 5.082, 5.422], [1.091, 3.98, 6.22], [0.928, 6.58, 9.191], [5.892, 8.13, 12.212], [6.965, 6.523, 6.97], [10.193, 1.576, 11.781], [6.03, 3.736, 9.418], [2.079, 2.79, 14.773], [5.476, 10.496, 8.57], [8.044, 6.828, 9.358], [4.266, 1.364, 6.608], [8.49, 2.088, 6.977], [3.159, 6.142, 5.952], [2.283, 10.496, 5.636], [6.681, 0.789, 9.349], [1.052, 5.183, 15.784], [2.166, 2.759, 10.027], [7.008, 4.586, 10.382], [9.384, 10.019, 6.597], [2.674, 8.983, 6.15], [4.204, 9.258, 6.728], [2.622, 1.268, 6.62], [8.585, 3.684, 6.634], [8.774, 4.814, 7.814], [2.877, 6.382, 7.539], [1.935, 1.2, 9.791], [6.706, 0.15, 6.401], [2.934, 7.616, 5.268], [1.292, 8.655, 6.982], [3.092, 0.392, 10.642], [8.154, 0.487, 7.128], [1.854, 2.555, 6.042], [10.55, 9.392, 13.55], [3.016, 5.103, 9.818], [6.61, 2.537, 13.569], [9.173, 5.696, 11.382], [9.471, 7.399, 7.2], [1.277, 1.408, 14.516], [7.084, 4.106, 6.043], [4.754, 8.74, 11.173], [9.706, 4.492, 12.332], [9.895, 3.142, 11.459], [6.694, 6.874, 11.607], [10.009, 3.853, 5.787], [5.543, 4.683, 8.19], [4.92, 0.548, 13.306], [0.358, 8.029, 11.346], [0.982, 8.375, 12.794], [5.025, 7.769, 13.563], [3.247, 9.316, 10.995], [2.164, 1.002, 8.18], [7.731, 6.0, 10.709], [2.068, 5.464, 8.603], [7.42, 0.348, 14.788], [6.72, 2.367, 8.913], [1.825, 7.02, 18.7], [8.352, 6.4, 7.832], [6.032, 5.204, 6.716], [10.206, 9.215, 8.974], [9.492, 3.612, 22.829], [1.986, 10.473, 22.21], [9.818, 2.296, 20.889], [5.736, 7.323, 16.338], [10.302, 0.523, 18.767], [3.923, 5.417, 16.818], [3.429, 8.873, 22.659], [7.874, 10.084, 17.278], [4.428, 3.051, 15.94], [8.585, 9.725, 19.218], [10.071, 8.957, 24.474], [6.032, 4.15, 21.606], [2.017, 1.878, 24.135], [3.198, 1.837, 22.472], [8.158, 2.89, 19.828], [5.089, 5.956, 21.649], [2.629, 3.703, 16.494], [4.246, 3.655, 22.625], [8.804, 1.694, 22.625], [1.192, 10.287, 20.401], [10.352, 8.788, 20.022], [6.928, 5.029, 23.37], [6.069, 0.236, 21.436], [2.479, 8.713, 20.776], [9.883, 7.307, 22.588], [7.33, 8.02, 24.4], [6.054, 6.893, 23.449], [2.536, 9.022, 12.504], [9.997, 10.448, 22.334], [1.622, 3.829, 22.336], [2.098, 8.925, 24.289], [7.026, 2.31, 21.788], [5.325, 1.442, 17.908], [0.743, 7.199, 24.049], [1.84, 7.089, 22.35], [2.03, 1.922, 20.459], [5.616, 3.589, 17.539], [5.718, 5.034, 14.444], [2.01, 5.304, 24.358], [3.885, 9.592, 14.379], [10.413, 5.437, 20.826], [5.042, 10.101, 15.908], [7.386, 3.943, 14.861], [4.574, 1.609, 20.754], [8.837, 5.517, 22.59], [5.028, 6.683, 19.122], [0.824, 3.735, 20.295], [2.212, 1.902, 17.345], [3.331, 5.804, 18.774], [3.14, 5.45, 22.65], [0.629, 3.661, 24.03], [7.653, 0.953, 19.667], [8.5, 8.816, 22.995], [10.013, 1.696, 24.317], [0.996, 7.136, 20.451], [3.793, 3.572, 18.528], [7.92, 4.599, 20.982], [7.496, 10.61, 22.993], [3.626, 1.549, 18.985], [10.033, 5.487, 24.37], [1.435, 4.362, 18.229], [5.514, 8.665, 22.212], [7.494, 7.096, 21.966], [5.411, 9.601, 19.902], [4.059, 7.04, 23.71], [4.425, 0.297, 22.897], [0.315, 9.182, 16.76], [7.761, 9.271, 20.946], [6.126, 7.816, 20.358], [6.269, 3.633, 19.46], [3.054, 5.277, 14.368], [0.805, 10.546, 23.923], [3.293, 7.927, 15.346], [0.126, 1.12, 15.677], [7.51, 7.938, 18.751], [9.235, 9.496, 15.174], [8.562, 4.409, 13.444], [0.744, 1.487, 13.018], [9.269, 6.245, 17.77], [4.764, 3.228, 10.262], [6.95, 9.26, 12.68], [0.978, 0.284, 17.315], [6.932, 5.034, 16.881], [6.99, 2.492, 16.383], [6.497, 0.595, 16.499], [10.174, 4.768, 17.234], [4.359, 3.021, 13.714], [2.342, 8.622, 9.85], [2.346, 0.218, 14.846], [8.314, 7.547, 15.651], [9.662, 3.589, 18.721], [2.552, 5.283, 20.578], [2.362, 10.36, 18.705], [6.887, 0.72, 12.806], [9.168, 3.933, 15.979], [4.488, 6.495, 15.154], [1.202, 7.098, 13.764], [7.423, 6.906, 17.097]]}, "run_times": ["melt and quench of 2 cells with the learned potential PET-MAD, 64 runs (170 atoms): 2,797 to 6,468 s each on 4 vCPUs (AMD EPYC, Intel Xeon).", "r²SCAN relaxation in VASP, 127 runs (170 atoms): 1,144 to 11,300 s each on 16 vCPUs (AMD EPYC, Intel Xeon).", "HSE06 single point in VASP, 4 runs (170 atoms): 1,618 to 2,633 s each on 16 vCPUs (AMD EPYC)."]}